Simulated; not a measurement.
{"property": "XPS core-level shifts at a defect", "host": "wurtzite GaN", "formula": "GaN", "space_group": "P6_3mc", "defect": "an interstitial N next to an interstitial N", "symbol": "N_i–N_i(+2)", "charge": 2, "series": ["Core-level shifts of the host's atoms around native defects in wurtzite GaN"], "method": "Every value is calculated by DFT, and not measured, in the plane-wave PAW program VASP 6.6.1. The cell has 156 sites, on a lattice from r²SCAN in our DFT code, with one mean-value k-point, a cutoff of 410 eV, a finer grid for the density than usual and the PAW files Ga_d_GW and N. The start is the lowest state of this charge in an earlier search of many sites, shapes and spins, in r²SCAN and HSE06. Its relaxation is in the meta-GGA r²SCAN, as a closed shell. That state's bonds, charges and core levels are used to choose at most three atoms, within 5.5 Å of the defect. On that structure, r²SCAN, the screened hybrid HSE06 and the GGA PBEsol give each one's binding energy as the difference of two total energies (ΔSCF), without and with a whole core hole. Its electron leaves the cell, the valence electrons relax, and the atoms and the other core electrons are held. The hole has no spin, and there is no spin–orbit coupling. Such an energy holds a constant of the PAW file, so only its shift is given, from a reference in the same supercell. Our own code aligns each cell with the perfect one by its far atoms' core levels, and takes out the potential of a charged defect's images, as Kumagai and Oba's point charges (Phys. Rev. B 89, 195205) in the crystal's calculated static permittivity. Bader charges are from critic2, with the smooth valence density summed in the whole density's basins, so they can differ from all-electron ones. The warm-ups start from neutral atoms' density, which in a charged cell draws a harmless warning from VASP's mixer (BRMIX).", "definitions": "A positive shift is to a higher binding energy. It's that between two peaks of one sample, with one Fermi level, in the limit of few defects. A defect that moves the Fermi level also moves all the peaks together, which isn't counted. A charged defect's own potential is counted, with no screening by free carriers or by a nearby defect of the other sign. The initial-state part is from the Kohn–Sham core level in the ground state, and the screening part is the rest, which is negative where the electrons screen the hole better than at the reference. The final state is the one that an SCF with a closed shell reached, and there are no satellites, widths or intensities. Few atoms lie beside a dilute defect, so a shift doesn't show that its peak could be seen. A small v is a vacancy.", "lab_check": "This method missed its lab check, whose mark was a mean miss of 25%. On 36 shifts of a host's atom with one or two known bonds changed, r²SCAN's mean miss was 0.63 eV, or 56% of the measured shifts' mean size (59% in HSE06 and 52% in PBEsol). Of the 34 that were measured at 0.3 eV or more, it gave 33 the right sign and 1 almost no shift, but it gave the smaller shift of Si–H in silicon the wrong sign. All are lines of O, C, Si, Ge or As, so no metal's line was checked, and none was measured at a lone defect in a bulk crystal. They are of the same bond at a surface, at an interface or in a film, where its strain, screening and charge differ. Our shift was too large in 13 of the 14 where our defect was charged (mostly O–H), and too small in 15 of the 22 where it was neutral. On 6 shifts between two forms of a guest, mostly in heavily doped or implanted samples, r²SCAN's mean miss was 2.55 eV (89%), with every sign right. Most of that miss is from two shifts in SiO₂ between forms of opposite charge, which it made about 2.5 times too large.", "known_error": "In our tests in r²SCAN, a cell about twice as large moved 35 shifts at 16 charged defects by a mean 0.02 eV (1.5% of their mean size) and at most 0.08, and 12 shifts at 6 neutral ones by a mean 0.04 eV (6%) and at most 0.15, at a deep defect in silicon. A cutoff of 600 eV with harder PAW files for the light elements moved 20 shifts by a mean 0.01 eV (0.7%). Like atoms' core levels in the perfect cells differ by up to 0.04 eV, and mostly by under 0.01, so a shift of under 0.1 eV means little. Searching 61 defects again, with three times the random moves, found a lower state at 7 of their 183 stable charges (4%).", "lines": [{"line": "N 1s", "atom": "N1", "which": "part of the defect itself, on no site of N's own or sharing one", "neighbours_in_r²SCAN": "2 N at 1.29 to 1.37 Å and 1 Ga at 1.93 Å", "Bader_charge_in_r²SCAN_e": -0.29, "against": "the line of N in the perfect crystal", "note": "With the hole the lowest empty level lies only 0.17 eV in r²SCAN and 0.13 eV in PBEsol above the highest filled one, at this k-point. So some charge may have fallen towards that hole, or another final state may lie close by, and this shift is less sure.", "shift_eV": {"r²SCAN": 4.87, "HSE06": 5.14, "PBEsol": 4.61}, "agreement_between_methods": "The three methods agree on the sign. They span 0.53 eV, or 11% of their mean size.", "parts_in_r²SCAN_eV": {"initial_state": 4.78, "screening": 0.09}, "alignment_and_images_included_in_r²SCAN_eV": 0.75, "reference_sites_in_r²SCAN": [{"neighbours": "4 Ga at 1.95 Å", "Bader_charge_e": -1.61}]}, {"line": "Ga 2p", "atom": "Ga5", "which": "the Ga whose bonds the defect changes most, or one of several such, which is on or near a site of its own, 1.9 Å from the nearest part of the defect", "neighbours_in_r²SCAN": "5 N at 1.85 to 2.39 Å and 2 Ga at 2.68 Å", "Bader_charge_in_r²SCAN_e": 1.59, "against": "the line of Ga in the perfect crystal", "shift_eV": {"r²SCAN": 1.37, "HSE06": 1.43, "PBEsol": 1.29}, "agreement_between_methods": "The three methods agree on the sign. They span 0.14 eV, or 10% of their mean size.", "parts_in_r²SCAN_eV": {"initial_state": 1.49, "screening": -0.12}, "alignment_and_images_included_in_r²SCAN_eV": 0.73, "reference_sites_in_r²SCAN": [{"neighbours": "4 N at 1.95 Å", "Bader_charge_e": 1.61}]}], "structure_in_r²SCAN": {"shape": "One N lies between the sites, with 2 N at 1.29 to 1.37 Å and 1 Ga at 1.93 Å. One N lies 0.98 Å from a 4-fold site of Ga, with 2 N at 1.29 to 1.34 Å and 1 Ga at 1.90 Å. Those two atoms are 1.29 Å apart. Of the host's other atoms, these have drawn apart: Ga–N from 1.95 to 3.05 Å and Ga–N from 1.95 to 2.93 Å.", "largest_force_eV_per_Å": 0.02, "triplet_above_the_closed_shell_at_this_structure_and_k_point_eV": 2.21, "nearest_and_most_shifted_atoms": {"columns": "atom, x, y and z (Å from the defect's middle), Bader charge (e), and initial-state shift (eV; Ga 2p and N 1s) from its own site in the perfect crystal, or for one of the defect's own atoms from its reference", "rows": ["N1 -0.057 0.031 0.640 -0.29 +4.78", "N2 0.057 -0.031 -0.640 -0.30 +4.70", "N3 1.066 -0.613 -1.302 -0.90 +2.58", "N4 -1.204 0.694 0.975 -0.95 +2.25", "Ga5 -1.559 0.904 -1.008 +1.59 +1.49", "Ga6 1.195 -0.693 1.923 +1.62 +1.26", "Ga7 0.892 -2.528 -0.716 +1.62 +1.04", "Ga8 2.641 0.486 -0.712 +1.62 +1.04", "N9 0.885 -2.443 1.208 -1.60 +0.78", "N10 2.560 0.447 1.212 -1.60 +0.79", "Ga11 -0.847 2.446 1.852 +1.62 +0.97", "Ga12 -2.547 -0.485 1.851 +1.62 +0.96", "Ga13 0.825 -0.474 -3.374 +1.62 +1.04", "N14 -0.891 2.554 -1.496 -1.59 +0.78", "N15 -2.656 -0.497 -1.500 -1.59 +0.78", "N16 0.828 -0.480 3.768 -1.60 +0.97"]}, "primitive_cell_Å": ["3.1839 0.0000 0.0000", "-1.5920 2.7574 0.0000", "0.0000 0.0000 5.1846"], "supercell_matrix": [[3, -1, 1], [-2, -3, 2], [1, -2, -2]], "nearest_image_Å": 12.6}, "run_times": ["r²SCAN relaxation in VASP, with core levels and a triplet's single point (158 atoms): 1,458 s on 16 vCPUs (Intel Xeon).", "r²SCAN relaxation of the perfect cell in VASP, with core levels (156 atoms): 701 s on 16 vCPUs (AMD EPYC).", "r²SCAN single point in VASP, and its Bader charges in critic2, 2 runs (156 to 158 atoms): 593 to 605 s each on 16 vCPUs (AMD EPYC).", "r²SCAN single points without a core hole and with each, in VASP, from a semilocal warm-up, 3 runs (156 to 158 atoms): 970 to 1,184 s each on 16 vCPUs (AMD EPYC, Intel Xeon).", "HSE06 single point without a core hole, in VASP, from a semilocal warm-up, 2 runs (156 to 158 atoms): 1,900 to 3,015 s each on 16 vCPUs (AMD EPYC, Intel Xeon).", "HSE06 single point with a core hole, in VASP, from a semilocal warm-up, 4 runs (156 to 158 atoms): 1,786 to 4,339 s each on 16 vCPUs (AMD EPYC, Intel Xeon).", "PBEsol single points without a core hole and with each, in VASP, from a semilocal warm-up, 3 runs (156 to 158 atoms): 486 to 920 s each on 16 vCPUs (AMD EPYC, Intel Xeon).", "PBEsol single point without a core hole, in VASP, from a semilocal warm-up (156 atoms): 181 s on 16 vCPUs (Intel Xeon)."]}